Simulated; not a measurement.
{"formula": "Sr2CuPuS5", "space_group": "Cmc2_1", "property": "Bader charges", "method": {"name": "r²SCAN, with Bader's analysis of the density", "program": "our DFT code", "known_error": "In our tests on over 100 crystals, our DFT code's and VASP's mean charges of an element differed by 0.01 e in the median, and by about 0.3 e at most, in perchlorates, where our DFT code's match a calculation with all the electrons."}, "notes": ["Sites are numbered by element in the order of the structure's list, and are given only where an element's atoms differ by 0.05 e or more.", "A Bader charge is not an oxidation state: in a salt it's usually smaller, and in an alloy it also counts how the atoms share the space.", "Our own script averages the atoms' charges, and gives any maximum of the density on a bond between two like atoms of a non-metal or metalloid to those atoms.", "The values leave out spin–orbit coupling.", "The remaining notes are on the crystal's structure and ground state.", "A partly filled 5f shell has several states in r²SCAN, and a calculation can end in one that is up to 0.1 eV per atom above the lowest, with another gap and another ranking of the magnetic orders.", "r²SCAN puts the filled 5f levels of plutonium too high and the empty ones too low, so the real gap may be much wider than r²SCAN's.", "The ground state's band edges weren't searched for again with spin–orbit coupling, so its gap with that may be too wide. The ground state's two gaps alone don't show whether spin–orbit coupling has inverted the bands.", "r²SCAN can choose the wrong magnetic order, or give one to a crystal that really has none."], "caution": "The crystal's structure or ground state is in some doubt; see the notes after the results.", "values": {"mean_charges_e": {"Sr": 1.55, "Cu": 0.59, "Pu": 1.93, "S": -1.13}, "charges_of_unlike_sites_e": {"S1": -0.89, "S2": -1.2, "S3": -1.15, "S4": -1.27, "S5": -1.12}, "mean_basin_volumes_Å3": {"Sr": 18.6, "Cu": 12.8, "Pu": 18.5, "S": 28.6}}, "structure": {"cell": {"a": 4.029, "b": 17.196, "c": 12.215}, "sites": [["Sr", "4a", 0, 0.1143, 0], ["Sr", "4a", 0, 0.1194, 0.3553], ["Cu", "4a", 0, 0.4415, 0.2592], ["Pu", "4a", 0, 0.1969, 0.67], ["S", "4a", 0, 0.0397, 0.679], ["S", "4a", 0, 0.3002, 0.0221], ["S", "4a", 0, 0.307, 0.3195], ["S", "4a", 0, 0.3495, 0.676], ["S", "4a", 0, 0.4981, 0.9217]], "relaxed_in": "r²SCAN", "starting_structure": "a calculated one from the Alexandria database"}, "ground_state": {"method": "r²SCAN", "program": "our DFT code", "energy_above_hull_meV_per_atom": 49, "magnetic_order": "antiferromagnetic"}, "notes_on_the_results": {"notes": ["The remaining notes are on the crystal's structure and ground state.", "The ground state's moments on plutonium are the spins alone, without the orbital moments that spin–orbit coupling brings. The real moments on plutonium, and their order, may be quite different, or they may vanish.", "In its magnetic order, a distortion shifts atoms by up to 0.05 Å, which is averaged out in the structure that is given."]}, "run_times": {"this_property": ["Our DFT code, r²SCAN single point with Bader charges (36 atoms, 96 k-points, spin-polarised): 22 min on 16 vCPUs (Intel Xeon)."]}}